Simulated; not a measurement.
{"series": "Selective deposition: each precursor on bare Rh(111)", "what_changes": "the precursor", "about": "These values are gathered from the members' own records, and the series may have further members that aren't given here. A pair of members is compared in the methods that have both. The methods disagree on it if two put it in opposite orders, each by more than any stated margin, and it's otherwise too close to tell if one is within that margin. Signs are counted likewise. A percentage is null where the mean size is within the margin. Agreement between methods doesn't show that they're right.", "quantities": [{"quantity": "the whole molecule's adsorption energy, in eV", "methods_and_checks": ["Plane-wave PAW DFT on slabs in the DFT code. Learned potentials proposed the structures, r²SCAN+rVV10 converged them, and any other method is a single point on those. Energies have no zero-point terms. The fastest of the searched reactions is taken for each member, by transition-state theory at 250 °C and 10 Pa, so its sort can change along the series. No rate can exceed the gas's collisions with a site. A star marks what is bound to the surface, and an amorphous face is one small patch, whose sites may not be typical. A product can fall back until its by-product leaves, or until a further step uses it up, which is assumed to take a second. An H atom that splits off an arriving molecule on a metal is assumed not to return. This method's transition states missed our check against measurements: r²SCAN+rVV10 put 18 of 19, mostly of small molecules on silicon and metals, lower against the gas than experiments do, and was off by 0.38 eV on average (76% of their mean size, or 3.7 decades in a rate at 250 °C), and rev-vdW-DF2 by 0.30 eV (59%). A second check judged r²SCAN+rVV10's mean errors by pass marks that we fixed beforehand. Its measurements are mostly of small molecules, and its desorptions mostly of weakly bound ones, near 200 K. The 55 free-energy barriers to desorption from metals were 22% off, mostly too high, which passes, but is no better than guessing one value for all (rev-vdW-DF2 was 30% off, mostly too low, and misses). Without Au and Ag r²SCAN+rVV10's error is 32%, which would miss. The 31 on bare oxides and graphite were 18% off, which passes (rev-vdW-DF2 was 29% off, and misses). The 20 prefactors of desorption were 1.5 decades off, mostly too high, which only just passes, but is no better than guessing one value for all. The 16 free-energy barriers to a first reaction on metals were 26% off, mostly too low, which misses (rev-vdW-DF2 was 26% off, mostly too low, and misses). The 14 free-energy barriers to a layer's decomposition on metals were 51% off, mostly too high, which misses, and is no better than guessing one value for all (rev-vdW-DF2 was 50% off, and misses). The worst was four times too high, in a perfect layer that left its fragments no free site, and 3 more layers gave no value. The 10 chances that a precursor reacts at a collision were 4.2 decades off, too high in 8, which misses, and is no better than guessing one value for all (rev-vdW-DF2 was 4.0 decades off, too high in 8, and misses). About half of those references are our estimates from the dose that saturates a face, whereas the calculation is for its best site. The 12 chances that H₂ or CH₄ reacts at a collision with a metal were 1.6 decades off, too high in 12, which passes (rev-vdW-DF2 was 1.0 decades off, too high in 10, and passes). The 43 full layers' densities were 27% off, which misses. On metals the outcome was right for 42 of 43 molecules that react on heating, and 18 of 27 that leave whole, which misses. Another 5 of its slowest cases hadn't ended. No rate was checked for a precursor of Mo, Ru or Hf, on a native oxide, or for any precursor on a layer. These are calculated steps on ideal slabs, and no forecast of whether or where a film grows, even where the methods agree. A rule that we built on such steps called 22 of 50 published cases of selective deposition rightly (44%), where always saying “no selectivity” gets 25."], "members": [{"member": "Hf(NMe₂)₄ [tetrakis(dimethylamido)hafnium]", "note": "The bound molecule comes within 2.8 Å of its periodic image, so its energy includes that contact.", "r²SCAN+rVV10": -4.06, "rev-vdW-DF2": -3.28, "optB88-vdW": -3.33}, {"member": "HfCl₄ [hafnium tetrachloride]", "r²SCAN+rVV10": -2.68, "rev-vdW-DF2": -2.13, "optB88-vdW": -2.13}, {"member": "Mo(CO)₆ [hexacarbonylmolybdenum]", "note": "The search for poses also met a reacted state (Mo(CO)₆ → MoC₄O₄* + CO* + CO*) at about -5.4 eV in r²SCAN+rVV10, below the bound molecule and every product on the surface that is given. No path to it is given, so the molecule may be held more firmly than these values and rates suggest.", "r²SCAN+rVV10": -3.62, "rev-vdW-DF2": -2.93, "optB88-vdW": -2.82}, {"member": "MoCl₅ [molybdenum pentachloride]", "r²SCAN+rVV10": -5.09, "rev-vdW-DF2": -4.32, "optB88-vdW": -4.23}, {"member": "MoF₆ [molybdenum hexafluoride]", "r²SCAN+rVV10": -1.58, "rev-vdW-DF2": -0.88, "optB88-vdW": -1.07}, {"member": "MoOCl₄ [tetrachlorooxomolybdenum]", "note": "The search for poses also met a reacted state (MoOCl₄ → MoOCl₂* + Cl* + Cl*) at about -4.8 eV in r²SCAN+rVV10, below the bound molecule and every product on the surface that is given. No path to it is given, so the molecule may be held more firmly than these values and rates suggest.", "r²SCAN+rVV10": -4.07, "rev-vdW-DF2": -3.27, "optB88-vdW": -3.22}, {"member": "MoO₂Cl₂ [dichlorodioxomolybdenum]", "r²SCAN+rVV10": -2.31, "rev-vdW-DF2": -1.8, "optB88-vdW": -1.79}, {"member": "Ru(tmm)(CO)₃ [tricarbonyl(trimethylenemethane)ruthenium]", "note": "One of its paths starts from a minimum at about -3.8 eV in r²SCAN+rVV10, which lies below the bound molecule but wasn't counted as whole. A molecule that settles there is held more firmly, and may face higher barriers, than is given. No result was reached for scission of its Ru–CO bond, which might be fast.", "r²SCAN+rVV10": -3.42, "rev-vdW-DF2": -2.85, "optB88-vdW": -2.8}, {"member": "RuO₄ [ruthenium tetroxide]", "note": "The bound molecule has a bond far longer than in the gas (Ru–O, by 21%), so it's only loosely called whole.", "r²SCAN+rVV10": -3.52, "rev-vdW-DF2": -2.78, "optB88-vdW": -2.79}]}, {"quantity": "the energy of the fastest reaction's top, from the reactants, in eV", "methods_and_checks": ["Plane-wave PAW DFT on slabs in the DFT code. Learned potentials proposed the structures, r²SCAN+rVV10 converged them, and any other method is a single point on those. Energies have no zero-point terms. The fastest of the searched reactions is taken for each member, by transition-state theory at 250 °C and 10 Pa, so its sort can change along the series. No rate can exceed the gas's collisions with a site. A star marks what is bound to the surface, and an amorphous face is one small patch, whose sites may not be typical. A product can fall back until its by-product leaves, or until a further step uses it up, which is assumed to take a second. An H atom that splits off an arriving molecule on a metal is assumed not to return. This method's transition states missed our check against measurements: r²SCAN+rVV10 put 18 of 19, mostly of small molecules on silicon and metals, lower against the gas than experiments do, and was off by 0.38 eV on average (76% of their mean size, or 3.7 decades in a rate at 250 °C), and rev-vdW-DF2 by 0.30 eV (59%). A second check judged r²SCAN+rVV10's mean errors by pass marks that we fixed beforehand. Its measurements are mostly of small molecules, and its desorptions mostly of weakly bound ones, near 200 K. The 55 free-energy barriers to desorption from metals were 22% off, mostly too high, which passes, but is no better than guessing one value for all (rev-vdW-DF2 was 30% off, mostly too low, and misses). Without Au and Ag r²SCAN+rVV10's error is 32%, which would miss. The 31 on bare oxides and graphite were 18% off, which passes (rev-vdW-DF2 was 29% off, and misses). The 20 prefactors of desorption were 1.5 decades off, mostly too high, which only just passes, but is no better than guessing one value for all. The 16 free-energy barriers to a first reaction on metals were 26% off, mostly too low, which misses (rev-vdW-DF2 was 26% off, mostly too low, and misses). The 14 free-energy barriers to a layer's decomposition on metals were 51% off, mostly too high, which misses, and is no better than guessing one value for all (rev-vdW-DF2 was 50% off, and misses). The worst was four times too high, in a perfect layer that left its fragments no free site, and 3 more layers gave no value. The 10 chances that a precursor reacts at a collision were 4.2 decades off, too high in 8, which misses, and is no better than guessing one value for all (rev-vdW-DF2 was 4.0 decades off, too high in 8, and misses). About half of those references are our estimates from the dose that saturates a face, whereas the calculation is for its best site. The 12 chances that H₂ or CH₄ reacts at a collision with a metal were 1.6 decades off, too high in 12, which passes (rev-vdW-DF2 was 1.0 decades off, too high in 10, and passes). The 43 full layers' densities were 27% off, which misses. On metals the outcome was right for 42 of 43 molecules that react on heating, and 18 of 27 that leave whole, which misses. Another 5 of its slowest cases hadn't ended. No rate was checked for a precursor of Mo, Ru or Hf, on a native oxide, or for any precursor on a layer. These are calculated steps on ideal slabs, and no forecast of whether or where a film grows, even where the methods agree. A rule that we built on such steps called 22 of 50 published cases of selective deposition rightly (44%), where always saying “no selectivity” gets 25."], "members": [{"member": "Hf(NMe₂)₄ [tetrakis(dimethylamido)hafnium]", "note": "Hf(NMe₂)₄ → C₈H₂₃HfN₄* + H*, by C–H scission. The bound molecule comes within 2.8 Å of its periodic image, so its energy includes that contact.", "r²SCAN+rVV10": -3.63, "rev-vdW-DF2": -2.85, "optB88-vdW": -2.8}, {"member": "HfCl₄ [hafnium tetrachloride]", "note": "HfCl₄ → HfCl₃* + Cl*.", "r²SCAN+rVV10": -2.47, "rev-vdW-DF2": -1.93, "optB88-vdW": -1.9}, {"member": "Mo(CO)₆ [hexacarbonylmolybdenum]", "note": "Mo(CO)₆ → Mo(CO)₅* + CO*. A path with no barrier was found. In its product's settled form a further bond (Mo–C) is 32% longer than in the gas, and so has all but parted. The search for poses also met a reacted state (Mo(CO)₆ → MoC₄O₄* + CO* + CO*) at about -5.4 eV in r²SCAN+rVV10, below the bound molecule and every product on the surface that is given. No path to it is given, so the molecule may be held more firmly than these values and rates suggest."}, {"member": "MoCl₅ [molybdenum pentachloride]", "note": "MoCl₅ → MoCl₄* + Cl*.", "r²SCAN+rVV10": -4.93, "rev-vdW-DF2": -4.17, "optB88-vdW": -4.08}, {"member": "MoF₆ [molybdenum hexafluoride]", "note": "MoF₆ → MoF₅* + F*.", "r²SCAN+rVV10": -1.26, "rev-vdW-DF2": -0.46, "optB88-vdW": -0.6}, {"member": "MoOCl₄ [tetrachlorooxomolybdenum]", "note": "MoOCl₄ → MoOCl₃* + Cl*. A path with no barrier was found. The search for poses also met a reacted state (MoOCl₄ → MoOCl₂* + Cl* + Cl*) at about -4.8 eV in r²SCAN+rVV10, below the bound molecule and every product on the surface that is given. No path to it is given, so the molecule may be held more firmly than these values and rates suggest."}, {"member": "MoO₂Cl₂ [dichlorodioxomolybdenum]", "note": "MoO₂Cl₂ → MoO₂Cl* + Cl*. A path with no barrier was found."}, {"member": "Ru(tmm)(CO)₃ [tricarbonyl(trimethylenemethane)ruthenium]", "note": "Ru(tmm)(CO)₃ → C₇H₅O₃Ru* + H*, by C–H scission. In its product's settled form a further bond (Ru–C) is 40% longer than in the gas, and so has all but parted. One of its paths starts from a minimum at about -3.8 eV in r²SCAN+rVV10, which lies below the bound molecule but wasn't counted as whole. A molecule that settles there is held more firmly, and may face higher barriers, than is given. No result was reached for scission of its Ru–CO bond, which might be fast.", "r²SCAN+rVV10": -3.52, "rev-vdW-DF2": -2.87, "optB88-vdW": -2.65}, {"member": "RuO₄ [ruthenium tetroxide]", "note": "RuO₄ → RuO₃* + O*. Another proposed path, which might be lower, came to nothing in DFT. One of its bonds parts where no saddle was located, so its saddle is that of another stage. The bound molecule has a bond far longer than in the gas (Ru–O, by 21%), so it's only loosely called whole.", "r²SCAN+rVV10": -3.45, "rev-vdW-DF2": -2.75, "optB88-vdW": -2.77}]}, {"quantity": "the fastest reaction's barrier from the bound molecule, in eV", "methods_and_checks": ["Plane-wave PAW DFT on slabs in the DFT code. Learned potentials proposed the structures, r²SCAN+rVV10 converged them, and any other method is a single point on those. Energies have no zero-point terms. The fastest of the searched reactions is taken for each member, by transition-state theory at 250 °C and 10 Pa, so its sort can change along the series. No rate can exceed the gas's collisions with a site. A star marks what is bound to the surface, and an amorphous face is one small patch, whose sites may not be typical. A product can fall back until its by-product leaves, or until a further step uses it up, which is assumed to take a second. An H atom that splits off an arriving molecule on a metal is assumed not to return. This method's transition states missed our check against measurements: r²SCAN+rVV10 put 18 of 19, mostly of small molecules on silicon and metals, lower against the gas than experiments do, and was off by 0.38 eV on average (76% of their mean size, or 3.7 decades in a rate at 250 °C), and rev-vdW-DF2 by 0.30 eV (59%). A second check judged r²SCAN+rVV10's mean errors by pass marks that we fixed beforehand. Its measurements are mostly of small molecules, and its desorptions mostly of weakly bound ones, near 200 K. The 55 free-energy barriers to desorption from metals were 22% off, mostly too high, which passes, but is no better than guessing one value for all (rev-vdW-DF2 was 30% off, mostly too low, and misses). Without Au and Ag r²SCAN+rVV10's error is 32%, which would miss. The 31 on bare oxides and graphite were 18% off, which passes (rev-vdW-DF2 was 29% off, and misses). The 20 prefactors of desorption were 1.5 decades off, mostly too high, which only just passes, but is no better than guessing one value for all. The 16 free-energy barriers to a first reaction on metals were 26% off, mostly too low, which misses (rev-vdW-DF2 was 26% off, mostly too low, and misses). The 14 free-energy barriers to a layer's decomposition on metals were 51% off, mostly too high, which misses, and is no better than guessing one value for all (rev-vdW-DF2 was 50% off, and misses). The worst was four times too high, in a perfect layer that left its fragments no free site, and 3 more layers gave no value. The 10 chances that a precursor reacts at a collision were 4.2 decades off, too high in 8, which misses, and is no better than guessing one value for all (rev-vdW-DF2 was 4.0 decades off, too high in 8, and misses). About half of those references are our estimates from the dose that saturates a face, whereas the calculation is for its best site. The 12 chances that H₂ or CH₄ reacts at a collision with a metal were 1.6 decades off, too high in 12, which passes (rev-vdW-DF2 was 1.0 decades off, too high in 10, and passes). The 43 full layers' densities were 27% off, which misses. On metals the outcome was right for 42 of 43 molecules that react on heating, and 18 of 27 that leave whole, which misses. Another 5 of its slowest cases hadn't ended. No rate was checked for a precursor of Mo, Ru or Hf, on a native oxide, or for any precursor on a layer. These are calculated steps on ideal slabs, and no forecast of whether or where a film grows, even where the methods agree. A rule that we built on such steps called 22 of 50 published cases of selective deposition rightly (44%), where always saying “no selectivity” gets 25."], "members": [{"member": "Hf(NMe₂)₄ [tetrakis(dimethylamido)hafnium]", "note": "Hf(NMe₂)₄ → C₈H₂₃HfN₄* + H*, by C–H scission. The bound molecule comes within 2.8 Å of its periodic image, so its energy includes that contact.", "r²SCAN+rVV10": 0.43, "rev-vdW-DF2": 0.43, "optB88-vdW": 0.53}, {"member": "HfCl₄ [hafnium tetrachloride]", "note": "HfCl₄ → HfCl₃* + Cl*.", "r²SCAN+rVV10": 0.21, "rev-vdW-DF2": 0.19, "optB88-vdW": 0.23}, {"member": "MoCl₅ [molybdenum pentachloride]", "note": "MoCl₅ → MoCl₄* + Cl*.", "r²SCAN+rVV10": 0.16, "rev-vdW-DF2": 0.15, "optB88-vdW": 0.15}, {"member": "MoF₆ [molybdenum hexafluoride]", "note": "MoF₆ → MoF₅* + F*.", "r²SCAN+rVV10": 0.32, "rev-vdW-DF2": 0.42, "optB88-vdW": 0.48}, {"member": "RuO₄ [ruthenium tetroxide]", "note": "RuO₄ → RuO₃* + O*. Another proposed path, which might be lower, came to nothing in DFT. One of its bonds parts where no saddle was located, so its saddle is that of another stage. The bound molecule has a bond far longer than in the gas (Ru–O, by 21%), so it's only loosely called whole.", "r²SCAN+rVV10": 0.06, "rev-vdW-DF2": 0.03, "optB88-vdW": 0.02}]}, {"quantity": "the fastest reaction's effective free-energy barrier G at 250 °C and 10 Pa, in eV, such that its rate for a site is (kT/h) exp(−G/kT)", "methods_and_checks": ["Plane-wave PAW DFT on slabs in the DFT code. Learned potentials proposed the structures, r²SCAN+rVV10 converged them, and any other method is a single point on those. Energies have no zero-point terms. The fastest of the searched reactions is taken for each member, by transition-state theory at 250 °C and 10 Pa, so its sort can change along the series. No rate can exceed the gas's collisions with a site. A star marks what is bound to the surface, and an amorphous face is one small patch, whose sites may not be typical. A product can fall back until its by-product leaves, or until a further step uses it up, which is assumed to take a second. An H atom that splits off an arriving molecule on a metal is assumed not to return. This method's transition states missed our check against measurements: r²SCAN+rVV10 put 18 of 19, mostly of small molecules on silicon and metals, lower against the gas than experiments do, and was off by 0.38 eV on average (76% of their mean size, or 3.7 decades in a rate at 250 °C), and rev-vdW-DF2 by 0.30 eV (59%). A second check judged r²SCAN+rVV10's mean errors by pass marks that we fixed beforehand. Its measurements are mostly of small molecules, and its desorptions mostly of weakly bound ones, near 200 K. The 55 free-energy barriers to desorption from metals were 22% off, mostly too high, which passes, but is no better than guessing one value for all (rev-vdW-DF2 was 30% off, mostly too low, and misses). Without Au and Ag r²SCAN+rVV10's error is 32%, which would miss. The 31 on bare oxides and graphite were 18% off, which passes (rev-vdW-DF2 was 29% off, and misses). The 20 prefactors of desorption were 1.5 decades off, mostly too high, which only just passes, but is no better than guessing one value for all. The 16 free-energy barriers to a first reaction on metals were 26% off, mostly too low, which misses (rev-vdW-DF2 was 26% off, mostly too low, and misses). The 14 free-energy barriers to a layer's decomposition on metals were 51% off, mostly too high, which misses, and is no better than guessing one value for all (rev-vdW-DF2 was 50% off, and misses). The worst was four times too high, in a perfect layer that left its fragments no free site, and 3 more layers gave no value. The 10 chances that a precursor reacts at a collision were 4.2 decades off, too high in 8, which misses, and is no better than guessing one value for all (rev-vdW-DF2 was 4.0 decades off, too high in 8, and misses). About half of those references are our estimates from the dose that saturates a face, whereas the calculation is for its best site. The 12 chances that H₂ or CH₄ reacts at a collision with a metal were 1.6 decades off, too high in 12, which passes (rev-vdW-DF2 was 1.0 decades off, too high in 10, and passes). The 43 full layers' densities were 27% off, which misses. On metals the outcome was right for 42 of 43 molecules that react on heating, and 18 of 27 that leave whole, which misses. Another 5 of its slowest cases hadn't ended. No rate was checked for a precursor of Mo, Ru or Hf, on a native oxide, or for any precursor on a layer. These are calculated steps on ideal slabs, and no forecast of whether or where a film grows, even where the methods agree. A rule that we built on such steps called 22 of 50 published cases of selective deposition rightly (44%), where always saying “no selectivity” gets 25."], "members": [{"member": "Hf(NMe₂)₄ [tetrakis(dimethylamido)hafnium]", "note": "Hf(NMe₂)₄ → C₈H₂₃HfN₄* + H*, by C–H scission. In r²SCAN+rVV10 that rate is 10^4.1 s⁻¹. Even unreacted, the molecule stays bound for over a second. The bound molecule comes within 2.8 Å of its periodic image, so its energy includes that contact.", "r²SCAN+rVV10": 0.93, "rev-vdW-DF2": 0.93, "optB88-vdW": 0.93}, {"member": "HfCl₄ [hafnium tetrachloride]", "note": "HfCl₄ → HfCl₃* + Cl*. No value is given, since a reaction is crossed far faster than any lasts, so that the rate would rest on what happens next. Even unreacted, the molecule stays bound for over a second."}, {"member": "Mo(CO)₆ [hexacarbonylmolybdenum]", "note": "Mo(CO)₆ → Mo(CO)₅* + CO*. A path with no barrier was found. In its product's settled form a further bond (Mo–C) is 32% longer than in the gas, and so has all but parted. In r²SCAN+rVV10 that rate is 10^4.2 s⁻¹. Even unreacted, the molecule stays bound for over a second. The search for poses also met a reacted state (Mo(CO)₆ → MoC₄O₄* + CO* + CO*) at about -5.4 eV in r²SCAN+rVV10, below the bound molecule and every product on the surface that is given. No path to it is given, so the molecule may be held more firmly than these values and rates suggest.", "r²SCAN+rVV10": 0.92, "rev-vdW-DF2": 0.92, "optB88-vdW": 0.92}, {"member": "MoCl₅ [molybdenum pentachloride]", "note": "MoCl₅ → MoCl₄* + Cl*. In r²SCAN+rVV10 that rate is 10^3.2 s⁻¹. By r²SCAN+rVV10 at 250 °C its product mostly falls back, so its rate rests on the assumed further step, and would be higher if that is quicker, as when its parts move apart on the metal or one of them desorbs. Even unreacted, the molecule stays bound for over a second.", "r²SCAN+rVV10": 1.02, "rev-vdW-DF2": 1.08, "optB88-vdW": 1.09}, {"member": "MoF₆ [molybdenum hexafluoride]", "note": "MoF₆ → MoF₅* + F*. No value is given, since a reaction is crossed far faster than any lasts, so that the rate would rest on what happens next."}, {"member": "MoOCl₄ [tetrachlorooxomolybdenum]", "note": "MoOCl₄ → MoOCl₃* + Cl*. A path with no barrier was found. In r²SCAN+rVV10 that rate is 10^4.2 s⁻¹. Even unreacted, the molecule stays bound for over a second. The search for poses also met a reacted state (MoOCl₄ → MoOCl₂* + Cl* + Cl*) at about -4.8 eV in r²SCAN+rVV10, below the bound molecule and every product on the surface that is given. No path to it is given, so the molecule may be held more firmly than these values and rates suggest.", "r²SCAN+rVV10": 0.92, "rev-vdW-DF2": 0.92, "optB88-vdW": 0.92}, {"member": "MoO₂Cl₂ [dichlorodioxomolybdenum]", "note": "MoO₂Cl₂ → MoO₂Cl* + Cl*. A path with no barrier was found. In r²SCAN+rVV10 that rate is 10^4.2 s⁻¹. Even unreacted, the molecule stays bound for over a second.", "r²SCAN+rVV10": 0.92, "rev-vdW-DF2": 0.92, "optB88-vdW": 0.92}, {"member": "Ru(tmm)(CO)₃ [tricarbonyl(trimethylenemethane)ruthenium]", "note": "Ru(tmm)(CO)₃ → C₇H₅O₃Ru* + H*, by C–H scission. In its product's settled form a further bond (Ru–C) is 40% longer than in the gas, and so has all but parted. In r²SCAN+rVV10 that rate is 10^4.2 s⁻¹. Even unreacted, the molecule stays bound for over a second. One of its paths starts from a minimum at about -3.8 eV in r²SCAN+rVV10, which lies below the bound molecule but wasn't counted as whole. A molecule that settles there is held more firmly, and may face higher barriers, than is given. No result was reached for scission of its Ru–CO bond, which might be fast.", "r²SCAN+rVV10": 0.92, "rev-vdW-DF2": 0.92, "optB88-vdW": 0.92}, {"member": "RuO₄ [ruthenium tetroxide]", "note": "RuO₄ → RuO₃* + O*. Another proposed path, which might be lower, came to nothing in DFT. One of its bonds parts where no saddle was located, so its saddle is that of another stage. In r²SCAN+rVV10 that rate is 10^4.3 s⁻¹. Even unreacted, the molecule stays bound for over a second. The bound molecule has a bond far longer than in the gas (Ru–O, by 21%), so it's only loosely called whole.", "r²SCAN+rVV10": 0.91, "rev-vdW-DF2": 0.91, "optB88-vdW": 0.91}]}]}